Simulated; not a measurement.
{"formula": "Li2PbCl4", "space_group": "I-42d", "property": "Bader charges", "method": {"name": "r²SCAN, with Bader's analysis of the density", "program": "our DFT code", "known_error": "In our tests on over 100 crystals, our DFT code's and VASP's mean charges of an element differed by 0.01 e in the median, and by about 0.3 e at most, in perchlorates, where our DFT code's match a calculation with all the electrons."}, "notes": ["A Bader charge is not an oxidation state: in a salt it's usually smaller, and in an alloy it also counts how the atoms share the space.", "Our own script averages the atoms' charges, and gives any maximum of the density on a bond between two like atoms of a non-metal or metalloid to those atoms.", "The values leave out spin–orbit coupling.", "The remaining notes are on the crystal's structure and ground state.", "Without spin–orbit coupling, the gap in r²SCAN of a halide of Tl or Pb is typically about 10% too narrow.", "With spin–orbit coupling a gap in r²SCAN is usually too narrow, so it needn't be nearer the real one than the gap without."], "structure": {"cell": {"a": 9.168, "c": 7.803}, "sites": [["Li", "8d", 0.4342, 0.25, 0.125], ["Pb", "4a", 0, 0, 0], ["Cl", "16e", 0.0274, 0.6954, 0.9098]], "relaxed_in": "r²SCAN", "starting_structure": "a calculated one from the Alexandria database"}, "values": {"mean_charges_e": {"Li": 0.91, "Pb": 1.37, "Cl": -0.8}, "mean_basin_volumes_Å3": {"Li": 3.8, "Pb": 23.1, "Cl": 33.1}}, "ground_state": {"method": "r²SCAN", "program": "our DFT code", "energy_above_hull_meV_per_atom": 38, "magnetic_order": "none"}, "run_times": {"this_property": ["Our DFT code, r²SCAN single point with Bader charges (14 atoms, 5×5×5 k-mesh): 25 s on 4 vCPUs (Intel Xeon)."]}}